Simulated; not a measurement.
{"formula": "CdI2", "space_group": "P-3m1", "property": "refractive index and optical absorption", "method": {"name": "r²SCAN with spin–orbit coupling, by independent particles, with the shift that would give HSE06's gap without the coupling, and without excitons, local fields or phonons", "program": "dft", "known_error": "In our tests it missed 15 measured gaps of compounds of Tl, Pb or Bi by 0.4 eV on average, mostly too low, and eight refractive indices were 4% too high."}, "notes": ["Each transition is smeared by 0.1 eV, which limits how well an onset is placed.", "Local fields would lower the index and the absorption most for light polarised perpendicular to its layers. In our tests on four layered semiconductors, that index less the one within the layers was 0.2 to 0.6 too high, so a large birefringence may be half the real one, and a small one many times too small or of the wrong sign.", "The onsets share the error of HSE06's gap. In our tests on 31 oxides and halides of Zn, Cd, Ga, In, Ge, Sn or Sb, HSE06's gap was nearly always narrower than the measured one, by 0.55 eV on average.", "The remaining notes are on the crystal's structure and ground state.", "The gap of a halide in r²SCAN+rVV10 is typically 25 to 35% too narrow, by our tests.", "With spin–orbit coupling a gap in r²SCAN+rVV10 is usually too narrow, so it needn't be nearer the real one than the gap without."], "values": {"refractive_index_at_long_wavelengths": 2.24, "electronic_permittivity": 5.0, "refractive_index_at_589_nm": 2.35, "refractive_index_at_589_nm_by_polarisation": {"across c": 2.36, "along c": 2.33}, "birefringence_at_long_wavelengths": 0.032, "birefringence_at_589_nm": 0.034, "abbe_number": 14, "onset_of_direct_absorption_at_1_per_μm_eV": 3.36, "onset_above_band_gap_eV": 0.47, "onset_of_direct_absorption_at_10_per_μm_eV": 3.9, "direct_absorption_at_589_nm_per_μm": 0, "efficiency_of_an_ideal_solar_cell_0.5_μm_thick_by_direct_absorption_percent": 1.9}, "measured": ["Measured on CdI2 (phase not stated): electronic permittivity 4.3 (along c, infrared reflectivity).", "Measured on CdI2 (phase not stated): electronic permittivity 4.6 (in the basal plane, infrared reflectivity).", "Measured on CdI2 (phase not stated): refractive index 2.7 (at 600 nm).", "Measured on CdI2 (phase not stated): size of the birefringence 0.3 (single crystal, at 400 nm, approximate, uniaxial negative, near absorption threshold).", "Measured on CdI2 (phase not stated): size of the birefringence 0.2 (single crystal, at 650 nm, approximate, uniaxial negative)."], "structure": {"cell": {"a": 4.246, "c": 27.575}, "sites": [["Cd", "1a", 0, 0, 0], ["Cd", "1b", 0, 0, 0.5], ["Cd", "2d", "1/3", "2/3", 0.25], ["I", "2c", 0, 0, 0.1876], ["I", "2d", "1/3", "2/3", 0.4376], ["I", "2d", "1/3", "2/3", 0.6877], ["I", "2d", "1/3", "2/3", 0.9376]], "relaxed_in": "r²SCAN+rVV10", "starting_structure": "a calculated one from the Materials Project"}, "ground_state": {"method": "r²SCAN+rVV10", "program": "dft", "energy_above_hull_meV_per_atom": 0, "magnetic_order": "none"}, "notes_on_the_results": {"notes": ["Every transition is moved up by 0.52 eV, which without the coupling would make the least direct gap 3.35 eV, as in HSE06. The coupling narrows r²SCAN's least direct gap by 0.22 eV, to 2.61 eV, which the shift makes 3.13 eV. It narrows r²SCAN's band gap by 0.30 eV, and the same change turns the 3.19 eV in HSE06 into 2.89 eV.", "Some polarisation reaches 1 per μm at 3.29 eV, and at 3.43 eV all of them do, a spread of 0.14 eV. By axis, it is first reached at 3.43 eV across c and 3.29 eV along c.", "Up to 10 eV, the mean ε₂, smoothed by 0.1 eV, has peaks of 6.2 at 4.9 eV and 9.0 at 6.8 eV.", "Sunlight (AM1.5G) offers 2.5 mA/cm² above the band gap of 2.89 eV, of which a film 500 nm thick on a mirror, with no reflection at its front, absorbs 0.8 by direct transitions. With only the radiative loss of a perfect absorber with that gap, a film's efficiency would be 1.9%.", "Without the coupling, by the same functional and shift, absorption would reach 1 per μm at 3.62 eV, which is 0.43 eV above its band gap of 3.19 eV; the index at 589 nm would be 2.33; the Abbe number would be 15.5; a film's efficiency would be 0.8%."]}, "run_times": {"this_property": ["r²SCAN single point, 2 runs (12 atoms): 19 s (27 k-points) and 39 s (144 k-points) on 4 vCPUs (Intel Xeon).", "r²SCAN single point with band energies, 3 runs (12 atoms, 27 k-points): from 18 s (bands at 11 k-points) to 50 s (bands at 27 k-points) on 4 vCPUs (Intel Xeon), summing to 1.8 min.", "HSE06 single point with band energies (12 atoms, 27 k-points, bands at 5 k-points): 81 s on 16 vCPUs (Intel Xeon).", "r²SCAN+SOC single point with band energies (12 atoms, 27 k-points, with a search for the band edges over many further k-points): 9 s on 16 vCPUs (AMD EPYC).", "r²SCAN+SOC single point with independent-particle optics (12 atoms, 98 k-points, 2,646-point k-mesh for the optics, 364 bands): 15 min on 16 vCPUs (AMD EPYC).", "r²SCAN single point with independent-particle optics (12 atoms, 98 k-points, 2,646-point k-mesh for the optics, 182 bands): 68 s on 16 vCPUs (AMD EPYC).", "r²SCAN single point with independent-particle optics (12 atoms, 49 k-points, 182 bands, k·p interpolation between the k-points): 2.2 min on 4 vCPUs (Intel Xeon).", "Together these used 4.9 vCPU-hours."]}}